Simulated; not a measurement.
{"formula": "Mn3Ga", "space_group": "P6_3/mmc", "property": "lattice thermal conductivity", "of": {"temperature_K": 300}, "method": {"name": "the phonons' Boltzmann equation with three-phonon, four-phonon and isotope scattering but none by electrons or spins, and wave-like tunnelling between branches, on forces from r²SCAN", "program": "The DFT code, phono3py 4.13 and FourPhonon 1.3, with our own scripts for the force constants", "known_error": "In our test on six metals, against the lattice's part in published calculations that have the electrons' scattering, three came within 15% and three were about 2 to 4 times too high, and four carbides and nitrides that we checked for their high values were 4 to 9 times too high."}, "notes": ["The conductivity is a mean over directions, for the perfect lattice as it is at 0 K, whether or not that survives to this temperature.", "The force constants were fitted to the forces in 76 randomly displaced supercells, without the long-range forces of Born charges, which need a gap.", "In r²SCAN the crystal has no gap, or one of under 0.1 eV. Heat that electrons carry, which is most of a good metal's, is left out, and so is their scattering of phonons. In our test, InAs, InSb and black phosphorus, whose calculated gaps are under 0.1 eV, came within 13% of their measured conductivities. Cu, TiC and θ-TaN came within 15% of the lattice's part in published calculations that have that scattering, but W was 4 times as high. Al was about 2 to 3.5 times as high as published even without it. TiN, HfN, TaC and NbC, which were checked for their high values, were 4 to 9 times as high as published lattice parts.", "The strongest bonds set the cubic forces' share, which says little of a loosely held atom.", "The carriers' medians are weighted by the heat that each mode carries, and that of the free path needn't be the product of the other two. These medians follow whichever modes still carry the heat, so more scattering can raise them.", "Branches are counted from the lowest at each wavevector.", "The phonons' mesh has 1,573 wavevectors, and a listed mode's share of the heat is that of all its equivalent wavevectors together. The modes nearest Γ also stand for the longer waves that the mesh misses, so their shares, and those of the lowest frequencies, depend on the mesh.", "Tunnelling between branches is in the conductivity, and is left out of the shares of the heat and of the medians. Tunnelling isn't calculated again for any figure in grains, with one isotope or without four-phonon scattering.", "The grains' walls are taken to scatter every phonon.", "The heat capacity and the diffusivity too are the vibrations' alone.", "The supercells' electrons are smeared by 0.2 eV, which weakens any anomaly that comes from the Fermi surface.", "Wavevectors q are in the reciprocal axes of the conventional cell.", "The remaining notes are on the crystal's structure and ground state.", "A real form can lie above another if it is made at high pressure or temperature. DFT can also misrank two forms, as r²SCAN puts rutile above anatase, and hcp Co above bcc.", "r²SCAN can give a metal moments that are too large, or that the real one lacks, and can choose the wrong order.", "r²SCAN's large moments on Mn made several metals' volumes over 5% too large in our tests."], "caution": "Some of these results are doubtful; see the notes after them.", "structure": {"cell": {"a": 5.526, "c": 4.393}, "sites": [["Mn", "6h", 0.8334, 0.6668, 0.25], ["Ga", "2c", "1/3", "2/3", 0.25]], "relaxed_in": "r²SCAN", "starting_structure": "a calculated one from the Materials Project"}, "values": {"conductivity_W_per_m_K": 13, "conductivity_by_axis_W_per_m_K": {"a": 11, "b": 11, "c": 16}, "isotopically_pure_conductivity_W_per_m_K": 13, "conductivity_in_100_nm_grains_W_per_m_K": 10, "lattice_thermal_diffusivity_mm2_per_s": 4.6, "isochoric_heat_capacity_MJ_per_m3_K": 2.7, "heat_carriers": {"median_free_path_nm": 14, "median_speed_km_per_s": 1.9, "median_lifetime_ps": 7.4, "percent_of_heat_capacity_that_carries_half_the_heat": 11}, "frequency_below_which_heat_is_carried_cm-1": {"50%": 132, "90%": 190}, "percent_of_heat_by_frequency_cm-1": {"0 to 25": 3, "25 to 50": 12, "50 to 75": 9, "75 to 100": 10, "100 to 125": 12, "125 to 150": 16, "150 to 175": 19, "175 to 200": 14, "200 to 225": 4, "over 225": 1}, "percent_of_heat_by_branch": {"1": 11, "2": 12, "3": 16, "4": 4, "5": 5, "6": 3, "7 to 24": 49}, "modes_that_carry_the_most_heat": [{"branch": 3, "at": "q = (1/11, 0, 1/13)", "equivalent_wavevectors": 12, "frequency_cm-1": 40, "speed_km_per_s": 4.7, "lifetime_ps": 29, "percent_of_heat": 2.3}, {"branch": 3, "at": "q = (1/11, 0, 0)", "equivalent_wavevectors": 6, "frequency_cm-1": 28, "speed_km_per_s": 4.4, "lifetime_ps": 42, "percent_of_heat": 1.6}, {"branch": 1, "at": "q = (1/11, 0, 0)", "equivalent_wavevectors": 6, "frequency_cm-1": 19, "speed_km_per_s": 3.0, "lifetime_ps": 72, "percent_of_heat": 1.4}, {"branch": 2, "at": "q = (1/11, 0, 1/13)", "equivalent_wavevectors": 12, "frequency_cm-1": 26, "speed_km_per_s": 2.9, "lifetime_ps": 34, "percent_of_heat": 1.0}, {"branch": 1, "at": "q = (1/11, 0, 1/13)", "equivalent_wavevectors": 12, "frequency_cm-1": 25, "speed_km_per_s": 3.0, "lifetime_ps": 31, "percent_of_heat": 0.9}, {"branch": 2, "at": "q = (1/11, 0, 0)", "equivalent_wavevectors": 6, "frequency_cm-1": 20, "speed_km_per_s": 3.0, "lifetime_ps": 52, "percent_of_heat": 0.9}, {"branch": 3, "at": "q = (0, 0, 1/13)", "equivalent_wavevectors": 2, "frequency_cm-1": 29, "speed_km_per_s": 5.1, "lifetime_ps": 48, "percent_of_heat": 0.8}, {"branch": 3, "at": "q = (1/11, 1/11, 1/13)", "equivalent_wavevectors": 12, "frequency_cm-1": 56, "speed_km_per_s": 4.4, "lifetime_ps": 14, "percent_of_heat": 0.8}], "heat_capacity_weighted_anharmonic_linewidth_percent_of_frequency": 0.76, "cubic_forces_at_classical_thermal_displacements_percent_of_harmonic": 17, "four_phonon_percent_of_heat_carrying_phonons_scattering": 14, "tunnelling_percent_of_conductivity": 4}, "ground_state": {"method": "r²SCAN", "program": "dft", "energy_above_hull_meV_per_atom": 19, "magnetic_order": "ferrimagnetic"}, "notes_on_the_results": {"notes": ["The forces are those of the ferrimagnetic state that was calculated, at 0 K. Its spins then have less symmetry than the crystal, so the fit averages the force constants over their domains, and misses the harmonic forces by 14.9%. Heat that the spins carry is left out, and so is their scattering of phonons. That scattering would lower the lattice's part, above all where the spins are disordered.", "The conductivity would be 20% higher without four-phonon scattering, and 5% lower in the relaxation-time approximation.", "Our own correction for the longest sound waves, which phono3py's mesh samples poorly, gives 4% of the conductivity.", "A separate calculation of its harmonic spectrum, by frozen waves, found no imaginary mode at its own wavevectors.", "The remaining notes are on the crystal's structure and ground state.", "The crystal lies 19 meV per atom above another structure of this formula, one from the Materials Project in space group I4/mmm.", "A non-collinear magnetic order, of which none was calculated, is likely to be lower.", "In its magnetic order, a distortion strains the crystal by up to 2.4% and shifts atoms by up to 0.09 Å, which is averaged out in the structure that is given."]}, "run_times": {"this_property": ["Drawing of randomly displaced supercells: 1 s on 4 vCPUs (AMD EPYC).", "r²SCAN single point, 82 runs (spin-polarised): from 37 s (24 atoms, 60 k-points) to 3.6 min (40 atoms, 112 k-points) on 16 vCPUs (AMD EPYC), summing to 1.9 h.", "phono3py and FourPhonon, phonon Boltzmann transport with three-phonon scattering and randomly sampled four-phonon processes, after a fit of force constants to given forces (8 atoms, 1,573 three-phonon q-points): 3.1 min on 16 vCPUs (AMD EPYC).", "Together these used 31 vCPU-hours."]}}